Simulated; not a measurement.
{"formula": "AgIn(SO4)2", "space_group": "C2/m", "property": "point defect", "of": {"defect": "O vacancy", "site": ["O", "4i", 0.2747, 0, 0.1057]}, "method": {"name": "DD-RSH-CAM supercell at one k-point, with the atoms held where r²SCAN left them after a search in PBEsol, and corrected for its size", "program": "VASP 6.6.1, with our DFT code for the band gap and the permittivities, and pydefect 0.10.1 for the correction", "known_error": "Seven anion vacancies' levels were 0.2 eV from measured ones on average."}, "notes": ["Only the nearest neighbours are listed, so longer bonds may be left out.", "The remaining notes are on the crystal's structure and ground state.", "r²SCAN puts Cu's and Ag's filled d levels too high, so such a compound's gap is typically 0.8 to 1.5 eV too narrow, and can close."], "caution": "Some of these results are doubtful; see the notes after them.", "structure": {"cell": {"a": 8.226, "b": 5.336, "c": 7.407, "beta": 89.82}, "sites": [["Ag", "2a", 0, 0, 0], ["In", "2c", 0, 0, 0.5], ["S", "4i", 0.359, 0, 0.2761], ["O", "4i", 0.2519, 0, 0.4375], ["O", "4i", 0.2747, 0, 0.1057], ["O", "8j", 0.0336, 0.2733, 0.711]], "relaxed_in": "r²SCAN", "starting_structure": "a calculated one, made by putting other elements into a structure from the Materials Project or the Crystallography Open Database and relaxing it with the learned potential PET-OMat"}, "values": {"host_band_gap_eV": 7.08, "stable_charges": [2, 0], "further_charges_may_be_stable": true, "transition_levels": [{"charges": "+2/0", "above_valence_band_eV": 2.68, "below_conduction_band_eV": 4.41}]}, "ground_state": {"method": "r²SCAN", "program": "our DFT code", "energy_above_hull_meV_per_atom": 4, "magnetic_order": "none"}, "notes_on_the_results": {"notes": ["Charges from +2 to 0 were calculated, in a supercell of 96 atoms whose images lie 11.1 Å apart. There, at one mean-value k-point, away from Γ, VASP relaxed about 13 defect structures with PBEsol, and then, with r²SCAN, the best at each charge that the defect held. A relaxation stops, often at its first step in the second functional, once it is predicted to gain under 4 meV more in the first or 8 meV in the second, and that gain is counted. One that runs out of steps may have up to 50 meV left. The size correction (after Kumagai and Oba) uses a static permittivity of 5.7 to 12.8 by axis. Of three sites it is on the one that is lowest at a charge of +2, by 0.68 and 0.79 eV in PBEsol. Its other charges were started only there, and on another site its levels may differ.", "VASP then ran DD-RSH-CAM on three of the defect's structures and on the perfect cell, with the atoms held. Those are the states that were stable in r²SCAN or might become so, and the hybrid hasn't tested any other charge. The valence-band top is the perfect cell's highest level, moved by r²SCAN's step from its k-point to the true top, and the gap of 7.1 eV is DD-RSH-CAM's by our DFT code. DD-RSH-CAM's share of exact exchange falls from 100% at short range to 36% at long range, which is the inverse of the crystal's electronic permittivity, and is half way between at 0.3 Å.", "As the Fermi level rises through the gap, the defect's charge goes from +2 to 0. (+2/0) lies 2.68 eV above the valence-band top and 4.41 eV below the conduction-band bottom. It takes more than one electron at once (negative U), and there the charge +1 lies 2.30 eV higher. No negative state was found to be stable in the gap.", "Counting from the valence-band top, the study from r²SCAN's energies, in HSE06's gap of 4.3 eV, has (+2/0) at 0.54 eV. That puts (+2/0) 3.77 eV below HSE06's conduction-band bottom.", "At a charge of +2, one O atom nearby moves 1.2 Å towards the site, and then has 2 S at 1.67 Å, while one other O atom moves 1.0 Å away from the site. At a charge of 0, its nearest S (at first 1.44 Å away) moves about 0.15 Å inwards.", "At a charge of 0, DD-RSH-CAM leaves a force of 2.4 eV/Å, net of any in the perfect cell, on an atom, so that state might gain up to some tenths of an eV by relaxing.", "Where this defect's charge is +2, an atom has left its site, or a carrier lies some way off, so the defect has no clear centre. The size correction's point charge is then put at whichever of several places, among the defect's parts, makes the correction largest. One point charge describes so extended a defect only roughly, so that energy and its levels are less sure.", "At a charge of 0 at least one starting structure didn't settle, or rearranged the whole cell, and is left out. No run was made at a negative charge, since the search stops where PBEsol shows no level of the defect's own for more electrons, so such a state isn't ruled out.", "In the study in r²SCAN, the last hole at a charge of +2 is bound hardly more deeply, if at all, than one that traps itself in the perfect crystal, which gains 0.89 eV with its self-interaction avoided. So it may belong or pass to the host, and that charge may not be stable. In our tests on nine oxides of Zn, Cd or main-group metals, DD-RSH-CAM's gap was always wider than the measured one, by 0.7 eV on average. So this gap may be too wide, and levels may lie nearer one edge or both than is given.", "At +2 the search also started with the cation that has lost its O bonded to another anion nearby. The sites were compared without such starts, which only the reported one had. A lower form that none of the starts leads to isn't ruled out."]}, "run_times": {"this_property": ["Our DFT code, r²SCAN DFPT permittivity and Born charges with their ground state (12 atoms, 63 k-points, further k-points of its own for the field's response): 13 s on 16 vCPUs (AMD EPYC).", "Our DFT code, RPA@r²SCAN dielectric matrix at one q-point with its ground state (12 atoms, 4 k-points, 678 empty bands, 150 eV screening cutoff): 19 s on 16 vCPUs (Intel Xeon).", "Our DFT code, DD-RSH-CAM single point (12 atoms, 63 k-points): 63 s on 16 vCPUs (Intel Xeon).", "Our DFT code, DD-RSH-CAM's screened stand-in single point with band energies (12 atoms, 63 k-points, bands at 2 k-points): 64 s on 16 vCPUs (Intel Xeon).", "Our DFT code, r²SCAN single point (12 atoms, 63 k-points): 12 s on 4 vCPUs (Intel Xeon).", "Our DFT code, HSE06 single point with band energies (12 atoms, 63 k-points, bands at 2 k-points): 64 s on 16 vCPUs (Intel Xeon).", "Our DFT code, r²SCAN single point with band energies (12 atoms, 147 k-points, bands at 4 k-points): 20 s on 4 vCPUs (Intel Xeon).", "Our DFT code, r²SCAN DFPT Γ-point phonons, permittivity and Born charges with their ground state (12 atoms, 63 k-points, further k-points of its own for the field's response): 27 s on 16 vCPUs (AMD EPYC).", "pydefect, finite-size charge corrections, 15 runs: 2 to 4 s each on 4 vCPUs, summing to 41 s.", "Its runs, timed or not, include those on the perfect crystal, and the semilocal search for the defect's structures."]}}